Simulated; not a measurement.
{"formula": "PrNdO2Br2", "space_group": "P4mm", "property": "band gap", "method": {"name": "HSE06, without phonons or spin–orbit coupling", "program": "our DFT code", "known_error": "In our tests on crystals other than halides to which it gave 4 to 6 eV, HSE06 missed 14 measured band gaps by 0.4 eV on average, nearly always too narrow, and 28 edges of absorption by as much, either way."}, "notes": ["Real 4f levels can lie within the gap, and absorb light below it.", "The remaining notes are on the crystal's structure and ground state.", "Pr and Nd are calculated as trivalent, with their 4f electrons held in the core, so those moments and levels are left out. Their PAW files are pslibrary's, regenerated with an added f projector that was set by agreement with VASP.", "Pr's filled 4f level can really lie above the anions' bands, and narrow the gap greatly. Pr₂O₃'s measured optical gap is 3.9 eV (quoted by Boust et al., arXiv:2110.00400), while in our test HSE06 gave 5.3 with Pr's 4f shell frozen."], "caution": "The crystal's structure or ground state is in some doubt; see the notes after the results.", "structure": {"cell": {"a": 4.081, "c": 7.396}, "sites": [["Pr", "1a", 0, 0, 0], ["Nd", "1b", 0.5, 0.5, 0.3199], ["O", "2c", 0.5, 0, 0.1627], ["Br", "1a", 0, 0, 0.5234], ["Br", "1b", 0.5, 0.5, 0.7982]], "relaxed_in": "r²SCAN+rVV10", "starting_structure": "a calculated one from the Open Quantum Materials Database"}, "values": {"band_gap_eV": 5.56, "gap_type": "direct", "valence_top_at": "Γ", "conduction_bottom_at": "Γ", "least_direct_gap_eV": 5.56}, "ground_state": {"method": "r²SCAN+rVV10", "program": "our DFT code", "energy_above_hull_meV_per_atom": 1, "band_gap_eV": 4.83, "magnetic_order_without_4f_moments": "none"}, "notes_on_the_results": {"notes": ["The remaining notes are on the crystal's structure and ground state.", "The crystal's strongest bonds, judged by their lengths, formed layers before its relaxation, and now form a three-dimensional network."]}, "run_times": {"this_property": ["Our DFT code, HSE06 single point with band energies (6 atoms, 75 k-points, bands at 6 k-points): 45 s on 16 vCPUs (Intel Xeon)."]}}